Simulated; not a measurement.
{"formula": "La2RuIn8", "space_group": "P4/mmm", "property": "orbital make-up of the electronic states", "method": {"name": "r²SCAN, with Löwdin's projections of the states", "program": "our DFT code", "known_error": "In our tests on 61 crystals, our DFT code and VASP agreed within 0.05 eV on a centre and 1 point on a share nine times in ten, but another choice of orbitals often changes a share by 10 to 60% of itself, and typically moves a centre by 0.1 eV, or by 0.3 for an early metal's d and 0.7 for a metal's p."}, "notes": ["Our DFT code projects the states on free atoms' orbitals, made orthogonal by Löwdin's method, and our own script averages over energy, so counts and shares are approximate.", "A shell's centre is the mean energy of the middle 80% of its filled states, over all its element's atoms, and its marks are the means around their 10% and 90% points. Its count includes its share of the bonds, so a formally empty shell has one too.", "Energies are from the Fermi level, and states are counted down to −12 eV, or −17 for La 5d, In 5s and In 5p. A shell may have gaps between its marks, so its centre is a mean and needn't be a level. Weight in a distant band can pull a mark far out, and the centre too.", "Densities of states are of both spins, and are converged to about 5%, except beside narrow peaks and in dips. Those at the Fermi level are averaged over about 0.1 eV, so beside a steep edge they take in its tail.", "The rest of the states lies in shells that aren't named, such as most elements' outer s, or in no orbital, as between the atoms. Most metals' empty p shells aren't projected on, so their neighbours' counts and shares take in part of that weight.", "The d shell of La is wide enough to take in part of the neighbours' states, so its weight in the filled states and at the Fermi level can be too high.", "The f shell of La is empty in the free atom, so its count is mixed in from other states, and its weight in the filled states and at the Fermi level depends much on the projection.", "These states are calculated without spin–orbit coupling, which would split In 5p."], "structure": {"cell": {"a": 4.714, "c": 12.483}, "sites": [["La", "2g", 0, 0, 0.3052], ["Ru", "1a", 0, 0, 0], ["In", "2e", 0, 0.5, 0.5], ["In", "2h", 0.5, 0.5, 0.3051], ["In", "4i", 0, 0.5, 0.1166]], "relaxed_in": "r²SCAN", "starting_structure": "a calculated one, made by putting other elements into a structure from the Materials Project or the Crystallography Open Database and relaxing it with the learned potential PET-OMat"}, "values": {"filled_shells": {"La 5d": {"electrons_per_atom": 2.5, "centre_eV": -2.13, "lower_mark_eV": -5.7, "upper_mark_eV": -0.4}, "La 4f": {"electrons_per_atom": 0.1, "centre_eV": -1.24, "lower_mark_eV": -3.9, "upper_mark_eV": -0.1}, "Ru 4d": {"electrons_per_atom": 7.6, "centre_eV": -1.68, "lower_mark_eV": -3.5, "upper_mark_eV": -0.6}, "In 5s": {"electrons_per_atom": 1.1, "centre_eV": -5.33, "lower_mark_eV": -7.7, "upper_mark_eV": -2.5}, "In 5p": {"electrons_per_atom": 1.8, "centre_eV": -2.68, "lower_mark_eV": -6.6, "upper_mark_eV": -0.6}}, "states_at_the_fermi_level_per_eV_per_atom": 0.38, "mean_states_per_eV_per_atom_in_ranges_from_the_fermi_level": {"−1.5 to 0 eV": 0.7, "−0.3 to 0 eV": 0.41, "0 to 0.3 eV": 0.42, "0 to 1.5 eV": 0.48}, "shares_at_the_fermi_level_percent": {"In 5p": 44, "La 5d": 21, "Ru 4d": 16, "In 5s": 11, "La 4f": 5, "the rest": 3}, "states_at_the_fermi_level_per_eV_per_atom_of_its_element": {"La 5d": 0.45, "La 4f": 0.11, "Ru 4d": 0.69, "In 5s": 0.057, "In 5p": 0.23}}, "ground_state": {"method": "r²SCAN", "program": "our DFT code", "energy_above_hull_meV_per_atom": 4, "magnetic_order": "none"}, "notes_on_the_results": {"notes": ["Within 1.5 eV of the Fermi level the density of states, per eV and atom and averaged over about 0.1 eV, is highest (1.08) at −1.20 eV. It stays above half of that from −2.48 to −0.38 eV, which reaches beyond those 1.5 eV. Within 1.5 eV of the Fermi level it is lowest (0.38) at −0.05 eV."]}, "run_times": {"this_property": ["Our DFT code, r²SCAN single point with density of states (11 atoms, 192 k-points, 1,176-point k-mesh for the density of states): 27 s on 16 vCPUs (AMD EPYC)."]}}